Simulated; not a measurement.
{"material": "amorphous SiO₂/largely crystalline HfO₂ with an oxide layer of 75% W and 25% Rb", "family": "dipole layers between amorphous silica and largely crystalline hafnia", "design": {"dopant": "W", "codopant": "Rb", "share": 25}, "added_cations_1e14_per_cm2": {"Rb": 1.81, "W": 5.44}, "method": "Learned potentials made this structure. NEP89 quenched the two films, and PET-MAD relaxed them, and then, with every mass set to 25 u, melted the middle of the stack at 5000 K, held it at 3200 K for 4.5 ps, cooled it to 1400 K in 9 ps and then to 100 K, and relaxed it. r²SCAN at 500 eV (PAW, Γ point, dipole correction) then relaxed it for up to 12 steps, towards 0.12 eV/Å. Atoms tagged 0 stayed where the potentials put them, and those tagged 2 moved as one body. The undoped stacks' and crystalline oxides' values were calculated beforehand in the DFT code, with the same PAW files. A threshold shift is the vacuum step of a blank, which is the same stack with a layer of HfO₂, less this stack's.", "check_against_measurements": "This method missed its check: for six elements, differences between mean shifts were 0.32 V off, where 0.25 was allowed and predicting no change gives 0.44. That supports a large change's direction, and not its size. The other quantities are unchecked. No measured shift was compared for Rb. No measured shift was compared for W.", "limits": "There is no silicon channel, gate metal or fixed charge, and the layer was put at the interface by hand. The potentials have no explicit long-range electrostatics. PET-MAD's energies favour large dipoles more than r²SCAN's do, so it probably exaggerates differences between layers. The slab's free faces can set its gap. The melt's height is fixed by an assumed volume for each oxide, which the added thickness mostly repeats.", "note": "This is one small glass. Its step scatters from glass to glass by 0.6 to 1.2 V, depending on the layer, so only the mean of many is a prediction. A state's shares are as the DFT code divides it among the atoms, and another division would give other shares.", "zero_of_the_shifts": "The blank only adds HfO₂ to HfO₂, which should shift nothing, yet its vacuum step lies 0.26 ± 0.05 V from that of the stack with no layer, for an unknown cause. So the zero of these shifts is unsure by about that much, and those from the blank were mostly more negative than the measured ones.", "threshold_shift_of_all_cells_V": {"mean": -0.943, "standard_error": 0.091, "cells": 125, "mean_from_the_stack_with_no_layer": -0.665}, "r2SCAN": {"vacuum_step_hafnia_less_silica_eV": -1.999, "slab_gap_eV": 1.886, "highest_filled_state_shares": {"O": 0.94, "Si": 0.05, "Hf": 0.0, "W": 0.0, "Rb": 0.01}, "lowest_empty_state_shares": {"O": 0.39, "Si": 0.0, "Hf": 0.02, "W": 0.58, "Rb": 0.0}, "threshold_shift_V": 0.722, "largest_force_left_eV_per_angstrom": 0.102, "dopants": {"Rb": {"effective_coordination_number": 6.84, "oxygen_bond_angstrom": 2.899, "share_of_its_oxygens_on_Si": 0.2, "share_of_its_oxygens_on_Hf": 0.47}, "W": {"effective_coordination_number": 4.45, "oxygen_bond_angstrom": 1.837, "share_of_its_oxygens_on_Si": 0.21, "share_of_its_oxygens_on_Hf": 0.38}}, "Si_O_Si_bridges": 45, "oxygens_on_one_Si": 6, "O_O_bonds": 0}, "structure_from_the_learned_potentials": {"cell_angstrom": [10.5, 10.5, 30.0], "elements": "O O O O O O Si O Si Si Si O O O O O Si Si Si O O O O O O Si Si Si O O O Si O O O O Si O O O O Si O O O O Si Si O O Si Si O O Si O O O O O Si Si Si Si O O O Si O O O Si O O Hf O O Hf Hf Hf O O O Hf O O O O Hf O O O Hf O O Hf O O O O Hf O Hf O O Hf O O O O O O Hf Hf Hf O Hf Hf O O O Hf Hf O Hf O O O Hf O Hf O O O O O O O O Hf Hf O O Hf O W O O W Rb O W O O W W O O O O W O O O O O O O O Rb O", "tags": "010001100100101110101101100111011110100001101111011100001100000110101010222211121121122122122121222111221222211122111111122211121211212121222211111111111111111111111111111", "positions_angstrom": [[2.609, 7.785, 8.073], [6.205, 7.236, 11.985], [5.663, 5.964, 8.29], [4.306, 8.141, 6.125], [8.296, 1.01, 5.962], [8.37, 8.67, 11.571], [8.371, 2.54, 11.12], [8.242, 5.737, 7.285], [5.286, 4.387, 8.224], [9.003, 4.97, 12.793], [10.488, 8.053, 6.239], [6.395, 3.799, 7.215], [2.149, 3.508, 12.308], [2.153, 3.563, 5.505], [4.982, 3.796, 9.692], [1.555, 9.948, 8.776], [1.354, 4.782, 11.801], [8.825, 5.439, 5.799], [1.32, 8.341, 8.816], [3.838, 4.085, 7.562], [4.874, 1.067, 9.969], [2.177, 6.162, 11.996], [0.274, 1.742, 5.795], [6.842, 2.621, 10.708], [8.527, 1.004, 11.643], [6.728, 1.001, 6.292], [0.624, 3.317, 6.039], [2.316, 10.077, 13.517], [7.622, 7.036, 9.589], [9.305, 3.056, 9.852], [6.477, 1.127, 7.92], [5.836, 0.178, 9.043], [0.093, 4.982, 12.806], [7.124, 10.088, 9.856], [4.48, 2.502, 12.035], [6.797, 8.0, 7.309], [0.339, 3.348, 9.236], [1.538, 8.068, 5.721], [9.853, 0.628, 7.989], [2.889, 5.972, 6.05], [6.051, 10.086, 5.868], [2.186, 7.754, 11.713], [1.038, 1.897, 9.535], [4.785, 4.361, 5.145], [7.687, 3.236, 15.759], [0.94, 4.51, 10.214], [3.097, 2.349, 12.942], [0.383, 0.453, 9.2], [9.567, 6.902, 5.501], [8.502, 6.036, 11.724], [8.453, 10.099, 10.821], [7.634, 7.272, 11.191], [9.976, 4.324, 5.469], [4.895, 9.647, 8.19], [7.15, 6.618, 8.102], [6.222, 2.207, 5.308], [2.268, 0.912, 12.618], [1.321, 7.87, 10.346], [7.487, 4.775, 5.036], [0.604, 3.731, 7.593], [3.409, 4.463, 6.028], [5.507, 8.925, 6.871], [6.265, 3.812, 5.594], [5.245, 2.506, 10.636], [3.772, 8.17, 11.683], [0.049, 7.833, 7.891], [8.548, 3.47, 12.43], [2.859, 7.511, 6.49], [6.711, 6.671, 16.238], [9.984, 9.557, 5.89], [9.964, 10.114, 10.226], [9.77, 0.587, 6.382], [8.912, 3.578, 22.95], [1.919, 8.829, 22.957], [7.162, 10.243, 23.435], [3.662, 1.183, 24.964], [1.881, 6.459, 15.143], [0.202, 0.682, 19.631], [3.691, 0.755, 19.577], [5.414, 2.33, 24.538], [3.794, 7.424, 20.819], [1.935, 4.607, 19.412], [3.667, 8.874, 24.915], [1.931, 3.251, 20.882], [3.391, 5.816, 17.395], [1.915, 6.107, 23.147], [7.165, 6.434, 24.959], [7.266, 4.735, 21.21], [7.164, 4.992, 23.434], [1.914, 3.579, 22.953], [8.921, 6.991, 19.27], [5.417, 3.576, 22.951], [3.663, 10.242, 23.439], [5.379, 4.776, 19.422], [8.914, 8.827, 22.953], [7.204, 5.836, 19.448], [0.165, 6.433, 24.962], [5.412, 0.855, 23.15], [7.164, 1.184, 24.96], [0.24, 9.934, 21.256], [0.2, 5.944, 19.553], [8.346, 5.408, 14.235], [8.913, 2.33, 24.535], [3.665, 3.625, 24.909], [7.008, 7.414, 20.786], [1.916, 7.578, 24.539], [1.914, 0.857, 23.149], [0.163, 1.185, 24.962], [3.666, 6.432, 24.96], [5.336, 1.952, 19.279], [5.473, 7.217, 18.518], [3.652, 4.696, 21.301], [0.164, 10.244, 23.438], [3.664, 4.992, 23.434], [8.874, 8.514, 20.77], [8.887, 9.958, 19.384], [5.387, 3.31, 20.834], [3.606, 5.843, 19.514], [1.921, 1.849, 19.375], [0.507, 5.805, 17.445], [7.402, 1.556, 17.594], [5.415, 7.579, 24.535], [1.914, 2.33, 24.537], [0.163, 8.875, 24.913], [5.425, 8.661, 20.854], [3.616, 9.962, 21.249], [0.974, 8.452, 16.992], [8.914, 0.854, 23.147], [1.93, 8.532, 20.783], [5.412, 8.827, 22.951], [7.111, 0.723, 19.512], [7.159, 9.936, 21.303], [5.415, 6.104, 23.145], [1.903, 9.81, 19.196], [7.162, 8.876, 24.91], [7.192, 2.17, 20.963], [7.164, 3.627, 24.912], [0.177, 7.439, 21.003], [0.161, 3.626, 24.909], [0.164, 4.994, 23.435], [8.915, 7.579, 24.538], [8.915, 6.106, 23.148], [8.917, 4.416, 19.188], [8.968, 3.269, 20.914], [9.078, 1.99, 19.227], [1.9, 6.773, 16.814], [6.025, 9.327, 16.721], [3.439, 8.329, 16.778], [5.096, 8.385, 13.069], [2.208, 3.283, 16.567], [1.903, 7.127, 19.214], [1.851, 10.089, 16.901], [3.682, 2.169, 21.126], [1.741, 10.299, 15.079], [8.426, 3.089, 17.632], [5.256, 7.822, 16.737], [5.58, 4.618, 14.788], [0.519, 0.599, 17.436], [3.42, 2.38, 14.462], [3.328, 0.5, 17.422], [7.075, 4.963, 15.51], [9.956, 3.068, 16.886], [5.043, 7.569, 14.698], [0.087, 4.708, 21.251], [3.836, 9.65, 13.804], [5.444, 9.961, 19.349], [1.553, 8.813, 12.806], [7.316, 4.73, 17.513], [6.258, 9.645, 13.052], [5.794, 1.237, 15.023], [0.157, 2.124, 21.149]]}, "structure_after_r2SCAN": {"cell_angstrom": [10.5, 10.5, 30.0], "elements": "O O O O O O Si O Si Si Si O O O O O Si Si Si O O O O O O Si Si Si O O O Si O O O O Si O O O O Si O O O O Si Si O O Si Si O O Si O O O O O Si Si Si Si O O O Si O O O Si O O Hf O O Hf Hf Hf O O O Hf O O O O Hf O O O Hf O O Hf O O O O Hf O Hf O O Hf O O O O O O Hf Hf Hf O Hf Hf O O O Hf Hf O Hf O O O Hf O Hf O O O O O O O O Hf Hf O O Hf O W O O W Rb O W O O W W O O O O W O O O O O O O O Rb O", "tags": "010001100100101110101101100111011110100001101111011100001100000110101010222211121121122122122121222111221222211122111111122211121211212121222211111111111111111111111111111", "positions_angstrom": [[2.609, 7.785, 8.073], [6.348, 7.132, 11.908], [5.663, 5.964, 8.29], [4.306, 8.141, 6.125], [8.296, 1.01, 5.962], [8.491, 8.621, 11.52], [8.479, 2.528, 11.096], [8.242, 5.737, 7.285], [5.286, 4.387, 8.224], [9.238, 4.956, 12.688], [10.488, 8.053, 6.239], [6.395, 3.799, 7.215], [2.289, 3.455, 12.248], [2.153, 3.563, 5.505], [5.012, 3.757, 9.679], [1.576, 9.937, 8.725], [1.561, 4.756, 11.709], [8.825, 5.439, 5.799], [1.321, 8.338, 8.8], [3.838, 4.085, 7.562], [5.007, 1.042, 10.03], [2.446, 6.106, 11.835], [0.274, 1.742, 5.795], [6.949, 2.728, 10.729], [8.538, 0.976, 11.602], [6.728, 1.001, 6.292], [0.624, 3.317, 6.039], [2.5, 10.021, 13.37], [7.7, 7.027, 9.546], [9.395, 3.032, 9.825], [6.477, 1.127, 7.92], [5.886, 0.145, 9.037], [0.32, 5.047, 12.716], [7.192, 10.022, 9.804], [4.638, 2.494, 12.056], [6.797, 8.0, 7.309], [0.417, 3.33, 9.21], [1.538, 8.068, 5.721], [9.853, 0.628, 7.989], [2.889, 5.972, 6.05], [6.051, 10.086, 5.868], [2.359, 7.702, 11.59], [1.118, 1.878, 9.484], [4.785, 4.361, 5.145], [7.95, 3.131, 15.489], [1.073, 4.476, 10.159], [3.22, 2.282, 12.876], [0.425, 0.453, 9.164], [9.567, 6.902, 5.501], [8.674, 5.97, 11.6], [8.511, 10.064, 10.782], [7.782, 7.214, 11.136], [9.976, 4.324, 5.469], [4.895, 9.647, 8.19], [7.15, 6.618, 8.102], [6.222, 2.207, 5.308], [2.428, 0.85, 12.466], [1.368, 7.843, 10.322], [7.487, 4.775, 5.036], [0.604, 3.731, 7.593], [3.409, 4.463, 6.028], [5.507, 8.925, 6.871], [6.265, 3.812, 5.594], [5.363, 2.508, 10.638], [3.939, 8.166, 11.514], [0.049, 7.833, 7.891], [8.804, 3.432, 12.402], [2.859, 7.511, 6.49], [6.905, 6.538, 16.077], [9.984, 9.557, 5.89], [10.033, 10.125, 10.22], [9.77, 0.587, 6.382], [9.134, 3.334, 22.668], [2.141, 8.585, 22.675], [7.384, 9.999, 23.154], [3.884, 0.939, 24.682], [2.171, 6.294, 14.893], [0.405, 0.481, 19.38], [3.911, 0.552, 19.314], [5.636, 2.086, 24.256], [4.011, 7.208, 20.565], [2.16, 4.408, 19.15], [3.89, 8.63, 24.633], [2.144, 3.036, 20.61], [3.646, 5.66, 17.152], [2.137, 5.864, 22.866], [7.387, 6.19, 24.678], [7.494, 4.512, 20.929], [7.386, 4.749, 23.152], [2.137, 3.336, 22.671], [9.139, 6.792, 19.003], [5.639, 3.332, 22.669], [3.885, 9.998, 23.157], [5.596, 4.589, 19.163], [9.136, 8.583, 22.672], [7.413, 5.651, 19.189], [0.388, 6.19, 24.68], [5.635, 0.612, 22.868], [7.386, 0.94, 24.678], [0.449, 9.7, 20.985], [0.419, 5.742, 19.273], [8.602, 5.417, 14.128], [9.135, 2.087, 24.253], [3.887, 3.381, 24.627], [7.241, 7.196, 20.548], [2.138, 7.334, 24.258], [2.136, 0.613, 22.867], [0.386, 0.941, 24.68], [3.888, 6.188, 24.678], [5.534, 1.766, 18.99], [5.699, 7.092, 18.331], [3.87, 4.468, 21.026], [0.386, 10.0, 23.156], [3.886, 4.749, 23.152], [9.095, 8.304, 20.493], [9.098, 9.758, 19.115], [5.603, 3.097, 20.549], [3.825, 5.645, 19.259], [2.129, 1.643, 19.127], [0.75, 5.605, 17.168], [7.617, 1.407, 17.327], [5.637, 7.336, 24.254], [2.136, 2.086, 24.256], [0.385, 8.631, 24.631], [5.651, 8.438, 20.559], [3.835, 9.738, 20.971], [1.176, 8.253, 16.717], [9.136, 0.61, 22.865], [2.149, 8.315, 20.508], [5.634, 8.584, 22.669], [7.325, 0.525, 19.21], [7.375, 9.717, 21.019], [5.637, 5.861, 22.863], [2.109, 9.602, 18.933], [7.384, 8.632, 24.628], [7.41, 1.953, 20.663], [7.386, 3.383, 24.63], [0.399, 7.216, 20.728], [0.383, 3.382, 24.627], [0.386, 4.75, 23.153], [9.137, 7.336, 24.257], [9.137, 5.862, 22.866], [9.15, 4.216, 18.898], [9.189, 3.057, 20.628], [9.319, 1.8, 18.943], [2.14, 6.598, 16.563], [6.257, 9.205, 16.531], [3.643, 8.181, 16.619], [5.253, 8.341, 12.908], [2.422, 3.087, 16.499], [2.124, 6.925, 18.946], [2.036, 9.908, 16.703], [3.903, 1.952, 20.86], [1.889, 10.206, 14.908], [8.672, 2.92, 17.35], [5.469, 7.712, 16.536], [5.833, 4.508, 14.519], [0.682, 0.396, 17.228], [3.52, 2.23, 14.399], [3.523, 0.322, 17.191], [7.292, 4.858, 15.305], [10.204, 2.874, 16.612], [5.24, 7.501, 14.537], [0.305, 4.486, 20.966], [4.018, 9.605, 13.682], [5.661, 9.778, 19.089], [1.748, 8.726, 12.718], [7.512, 4.545, 17.279], [6.416, 9.591, 12.846], [5.994, 1.186, 14.754], [0.367, 1.902, 20.903]]}, "run_times": ["melt and quench of 2 cells with the learned potential PET-MAD, 64 runs (171 atoms): 2,789 to 5,677 s each on 4 vCPUs (AMD EPYC, Intel Xeon).", "r²SCAN relaxation, 128 runs (171 atoms): 146 to 1,477 s each on 16 vCPUs (AMD EPYC, Intel Xeon).", "HSE06 single point, 4 runs (171 atoms): 483 to 1,180 s each on 16 vCPUs (AMD EPYC, Intel Xeon)."]}